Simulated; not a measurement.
{"formula": "Cu3ZnMn4O12", "space_group": "Im-3", "property": "magnetic ordering temperature, exchange couplings and magnons", "method": {"name": "r²SCAN linear response, with a classical Monte Carlo", "program": "The DFT code and UppASD 6.0.2"}, "notes": ["The spins are turned slightly, with all the electrons free to relax, and the energy is mapped on E = −Σ J e·e over pairs of unit vectors, so a positive J favours parallel spins.", "In a ferrimagnet the Curie–Weiss temperature describes only the susceptibility far above the transition, and says little about the transition itself.", "The magnons are from linear spin-wave theory without anisotropy.", "The response leaves out the U with which the crystal was relaxed.", "The Curie–Weiss temperature is much rougher than an ordering temperature, and can have the wrong sign where couplings compete.", "A coupling's neighbours are the number of such pairs that an atom of its first site has, on average.", "The remaining notes are on the crystal's structure and ground state.", "In our tests on ten oxides and oxychlorides of divalent Cu, the gap in r²SCAN with a U missed measured ones by 0.4 eV on average, and was from 1.0 too narrow to 0.4 too wide.", "r²SCAN+U can choose the wrong magnetic order, or give one to a crystal that really has none.", "Where Cu is beyond divalent, the gap and the moments can be false: r²SCAN with a U gave both to LaCuO₃, whose films are paramagnetic metals (Wang et al., arXiv:2504.07369, 2025)."], "caution": "Some of these results are doubtful; see the notes after them.", "structure": {"cell": {"a": 7.165}, "sites": [["Cu", "6b", 0, 0.5, 0.5], ["Zn", "2a", 0, 0, 0], ["Mn", "8c", 0.25, 0.25, 0.25], ["O", "24g", 0, 0.1805, 0.2992]], "relaxed_in": "r²SCAN+U (U = 3 eV on Cu and 1.7 eV on Mn)", "starting_structure": "a calculated one from the Alexandria database"}, "values": {"curie_temperature_K": 205, "mean_field_temperature_K": 298, "curie_weiss_temperature_K": -274, "model_keeps_the_order": true, "magnon_bandwidth_meV": 263, "spin_wave_stiffness_meV_Å2": 163, "exchange_stiffness_pJ_per_m": 3.2, "mean_spins_with_what_they_induce_μB": {"Cu": 0.82, "Mn": 2.86}, "chief_couplings": [{"pair": "Cu–Mn", "distance_Å": 3.1, "neighbours": 8, "spins": "opposed", "J_meV": -13.0}, {"pair": "Cu–Mn", "distance_Å": 5.94, "neighbours": 8, "spins": "opposed", "J_meV": -0.25}, {"pair": "Cu–Mn", "distance_Å": 5.94, "neighbours": 8, "spins": "opposed", "J_meV": 0.23}, {"pair": "Cu–Mn", "distance_Å": 5.94, "neighbours": 8, "spins": "opposed", "J_meV": -0.09}, {"pair": "Cu–Cu", "distance_Å": 3.58, "neighbours": 4, "spins": "parallel", "J_meV": 0.03}, {"pair": "Cu–Cu", "distance_Å": 7.16, "neighbours": 2, "spins": "parallel", "J_meV": 1.2}, {"pair": "Cu–Cu", "distance_Å": 7.16, "neighbours": 4, "spins": "parallel", "J_meV": 0.0}, {"pair": "Mn–Mn", "distance_Å": 3.58, "neighbours": 6, "spins": "parallel", "J_meV": -3.8}, {"pair": "Mn–Mn", "distance_Å": 5.07, "neighbours": 6, "spins": "parallel", "J_meV": -1.3}, {"pair": "Mn–Mn", "distance_Å": 5.07, "neighbours": 6, "spins": "parallel", "J_meV": -0.5}]}, "ground_state": {"method": "r²SCAN+U", "program": "dft", "energy_above_hull_meV_per_atom": 83, "magnetic_order": "ferrimagnetic"}, "notes_on_the_results": {"notes": ["In this calculation it is an insulator, with a gap of 0.45 eV. That is judged on a k-mesh, between whose points so narrow a gap may close.", "All of one atom's couplings add up to: Cu +106, Mn +47.6 meV. In such a sum each counts as positive where it favours this order. The model fades them out between 7 and 14 Å, and each sum is of the faded ones, though the chief couplings are given whole. In the model, parallel spins lie 89 meV per spin above this order, with the structure held.", "In the model this order is stable against every small turn, so no spiral, canting or other order lies lower.", "The response is on a k-mesh of 216 points, with a smearing of 0.05 eV.", "With the same couplings, quantum spins that all had one S would have mean-field and Curie–Weiss temperatures (S + 1)/S times as large as these classical ones. But the model's moments differ in size, and if the real spins do too, no such factor holds.", "For Cr, Mn, Fe and Ni, r²SCAN's couplings are usually too strong (judging by Alaei et al., arXiv:2504.15764). Classical spins order too low, which partly hides that in the temperature.", "On Cu, r²SCAN's magnons are probably too high, as Sr₂CuO₂Cl₂'s are by nearly half."]}, "run_times": {"this_property": ["r²SCAN single point (20 atoms, 5×5×5 k-mesh, spin-polarised, light settings): 28 s on 4 vCPUs (Intel Xeon).", "r²SCAN single point with exchange couplings (20 atoms, 6×6×6 k-mesh, spin-polarised): 6.0 min on 16 vCPUs (Intel Xeon).", "UppASD, classical Heisenberg Monte Carlo temperature scan with the model's ground state and spin waves (7 spins and 1,619 couplings per cell, supercells of some thousands of spins): 4.1 min on 2 vCPUs (AMD EPYC).", "Together these used 1.8 vCPU-hours."]}}